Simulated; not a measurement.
{"formula": "Fe7Co", "space_group": "C2/m", "property": "magnetocrystalline anisotropy and orbital moments", "method": {"name": "r²SCAN with spin–orbit coupling, in the projected form, by second variation, summed by tetrahedra, without the spins' canting", "program": "dft", "known_error": "On 20 ferromagnetic metals in our tests, given their measured structures and orders, it had the measured easy direction for 16 and the anisotropy constant within a factor of two for 10, but another order can reverse its sign. r²SCAN has no unique form for spins that can tilt. On 60 random magnets with small cells, in the DFT code but with smearing, older PAW data and coarser k-meshes, the spin–orbit part in its multicollinear form, which we trust less, differed from the projected form's by a median of 21%, and had the other sign for 6."}, "notes": ["The anisotropy field is 2K/M, the magnetic hardness is √(K/μ₀M²), and the bound on the energy product is for a coercivity as large as that field.", "The anisotropy is for 0 K, and includes the dipolar energy. We haven't tested the orbital moments against measurements.", "An element's sites are numbered as they come in the structure.", "The remaining notes are on the crystal's structure and ground state.", "r²SCAN puts the magnetic metals Cr, Fe and Co too low in energy beside many of their compounds, so one that has been made can seem unstable, most of all where that element is among its competing phases.", "r²SCAN can give a metal moments that are too large, or that the real one lacks, and can choose the wrong order."], "structure": {"cell": {"a": 8.582, "b": 4.017, "c": 5.716, "beta": 109.66}, "sites": [["Fe", "2a", 0, 0, 0], ["Fe", "4i", 0.2452, 0, 0.3746], ["Fe", "4i", 0.2484, 0, 0.8719], ["Fe", "4i", 0.5008, 0, 0.7469], ["Co", "2c", 0, 0, 0.5]], "relaxed_in": "r²SCAN", "starting_structure": "a calculated one from the Alexandria database"}, "values": {"anisotropy_constant_MJ_per_m3": 0.29, "anisotropy_energy_meV_per_magnetic_atom": 0.021, "easy_axis": "[1 0 0.22]", "hard_axis": "b", "direction_is_clear_of_the_k_point_error": true, "anisotropy_field_T": 0.28, "magnetic_hardness_parameter": 0.24, "bound_on_the_energy_product_kJ_per_m3": 512, "spin_magnetisation_T": 2.55, "orbital_moments_μB": {"spins along [1 0 0.22]": {"Fe1": 0.051, "Fe2": 0.048, "Fe3": 0.047, "Fe4": 0.05, "Co": 0.071}, "spins along [0.14 0 1]": {"Fe1": 0.048, "Fe2": 0.049, "Fe3": 0.047, "Fe4": 0.049, "Co": 0.07}}}, "ground_state": {"method": "r²SCAN", "program": "dft", "energy_above_hull_meV_per_atom": 5, "magnetic_order": "ferromagnetic"}, "notes_on_the_results": {"notes": ["Spin–orbit coupling is added to the collinear state by second variation. In r²SCAN the spin moments within atomic spheres are Fe1 2.71, Fe2 2.75, Fe3 2.82, Fe4 2.87, Co 1.93 μB. The magnetic atoms are taken to be those of Fe1, Fe2, Fe3, Fe4 and Co.", "The easiest direction is [1 0 0.22]. Spins along [0.14 0 1] cost 0.0208 meV per magnetic atom more, and along b, the hardest, 0.0301. The barrier between the first two is K = 0.288 MJ/m³, to within about 0.018 from the k-points and how they are summed.", "In meV per magnetic atom, the energy along [0.14 0 1] less that along [1 0 0.22] is made of +0.0191 from spin–orbit coupling in second variation with smearing, +0.0020 from removing the smearing and −0.0004 from the dipolar fields between the atoms (without a sample's shape). Half the change in each element's spin–orbit energy is Fe +0.0155, Co +0.0033. That splits what two elements cause together equally between them, and would add up to the first part if second order were exact.", "Orbital moments are means over a site's atoms, projected on orthogonalised (Löwdin) atomic orbitals, in second variation, and positive where parallel to the atom's spin.", "The dipolar part is summed over the spin density of the run without spin–orbit coupling. It leaves out each atom's field on itself, taking an atom to be all the points that lie nearest to it.", "In its projected form, r²SCAN sees the spin density only along the direction that is being tested, so a tilt of the spins away from that direction has no exchange field. Symmetry lets the spins cant when they lie along some of these directions. The projected form leaves out the energy of that canting, which can exceed the whole anisotropy, and reverse its sign.", "The finest k-mesh has 3,888 points. The directions' energies are summed on it by tetrahedra, which have no smearing but converge more slowly with the k-mesh. The density, the spin and orbital moments and the elements' shares have a Gaussian smearing of 0.1 eV. The PAW data and the cutoff, of 561 eV, are the defaults of the DFT code."]}, "run_times": {"this_property": ["r²SCAN single point (8 atoms, 486 k-points, spin-polarised): 17 s on 8 vCPUs (Intel Xeon).", "NumPy and SciPy, dipolar sum over the spin density: 2 s on 8 vCPUs (Intel Xeon).", "r²SCAN single point with force-theorem magnetic anisotropy, continued from the converged state (8 atoms, 486 k-points, 3,888-point k-mesh for the non-self-consistent bands, spin-polarised): 3.4 min on 8 vCPUs (Intel Xeon).", "Together these used 30 vCPU-minutes."]}}